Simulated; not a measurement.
{"material": "amorphous SiO₂/largely crystalline HfO₂ with an oxide layer of 50% In and 50% Nb, at 10.9×10¹⁴ cations/cm²", "family": "thinner and thicker dipole layers between amorphous silica and largely crystalline hafnia", "design": {"dopant": "Nb", "codopant": "In", "share": 50, "cations": 12}, "added_cations_1e14_per_cm2": {"In": 5.44, "Nb": 5.44}, "method": "Learned potentials made this structure. NEP89 quenched the two films, and PET-MAD relaxed them, and then, with every mass set to 25 u, melted the middle of the stack at 5000 K, held it at 3200 K for 4.5 ps, cooled it to 1400 K in 9 ps and then to 100 K, and relaxed it. r²SCAN at 500 eV (PAW, Γ point, dipole correction) then relaxed it for up to 12 steps, towards 0.12 eV/Å. Atoms tagged 0 stayed where the potentials put them, and those tagged 2 moved as one body. The undoped stacks' and crystalline oxides' values were calculated beforehand in the DFT code, with the same PAW files. A threshold shift is the vacuum step of a blank, which is the same stack with a layer of HfO₂, less this stack's. The blank's layer has as many cations as this one. What HSE06 adds to the blank is taken from a blank with eight. No cell was tested for whether bonds still join the silica to the hafnia.", "check_against_measurements": "At this dose the method failed its check. With La, Al and Y, mean shifts from the blank were 0.37 V off, where predicting no shift gives 0.29, though the three came out in the measured order. From the stack with no layer, which wasn't the check's zero, they were 0.20 V off. The measured values were interpolated or scaled from other doses, and the other elements and quantities are unchecked at this one. No measured shift was compared for In. No measured shift was compared for Nb.", "limits": "There is no silicon channel, gate metal or fixed charge, and the layer was put at the interface by hand. The potentials have no explicit long-range electrostatics. PET-MAD's energies favour large dipoles more than r²SCAN's do, so it probably exaggerates differences between layers. The slab's free faces can set its gap. The melt's height is fixed by an assumed volume for each oxide, which the added thickness mostly repeats.", "note": "This is one small glass. Its step scatters from glass to glass by 0.6 to 1.2 V, depending on the layer, so only the mean of many is a prediction. A state's shares are as the DFT code divides it among the atoms, and another division would give other shares.", "zero_of_the_shifts": "The blank only adds HfO₂ to HfO₂, which should shift nothing, yet its vacuum step lies 0.41 ± 0.05 V from that of the stack with no layer, for an unknown cause. So the zero of these shifts is unsure by about that much, and those from the blank were mostly more negative than the measured ones. This layer's mean shift is negative from the blank and positive from the stack with no layer, so the calculation doesn't show which way it moves a threshold.", "threshold_shift_of_all_cells_V": {"mean": -0.185, "standard_error": 0.071, "cells": 127, "mean_from_the_stack_with_no_layer": 0.226}, "r2SCAN": {"vacuum_step_hafnia_less_silica_eV": -1.523, "slab_gap_eV": 3.047, "highest_filled_state_shares": {"O": 0.94, "Si": 0.0, "Hf": 0.03, "Nb": 0.01, "In": 0.02}, "lowest_empty_state_shares": {"O": 0.38, "Si": 0.0, "Hf": 0.06, "Nb": 0.45, "In": 0.11}, "threshold_shift_V": 0.177, "largest_force_left_eV_per_angstrom": 0.322, "dopants": {"In": {"effective_coordination_number": 5.19, "oxygen_bond_angstrom": 2.148, "share_of_its_oxygens_on_Si": 0.07, "share_of_its_oxygens_on_Hf": 0.82}, "Nb": {"effective_coordination_number": 5.07, "oxygen_bond_angstrom": 1.938, "share_of_its_oxygens_on_Si": 0.23, "share_of_its_oxygens_on_Hf": 0.65}}, "Si_O_Si_bridges": 44, "oxygens_on_one_Si": 8, "O_O_bonds": 0}, "HSE06_on_that_structure": {"vacuum_step_hafnia_less_silica_eV": -1.632, "slab_gap_eV": 4.064}, "structure_from_the_learned_potentials": {"cell_angstrom": [10.5, 10.5, 31.0], "elements": "O Si Si Si O O O Si O O O O O O O Si O O Si Si O O Si O O Si O O Si O Si O Si O Si O O O Si O O O O O Si Si O O O Si O O O O Si O O Si O O O O O Si O Si O Si Si Si O O O O Hf O O O Hf Hf O Hf O Hf Hf O O Hf O O O O Hf O O O O Hf Hf O O O Hf O O Hf O O O O Hf O Hf Hf O O Hf Hf Hf O O O O O O O O O Hf O O Hf Hf Hf Hf O O O O Hf O O O O Nb O O O O O O Nb Nb In O In In O In O O Nb O O O O O Nb O O O In O O O O Nb O O In", "tags": "000101011001010100111011011100010111100000010000100101010111101011000101121212111112222212121112122222221121222112121211212212111121221211222111111111111111111111111111111111111111", "positions_angstrom": [[7.743, 0.365, 5.659], [9.655, 6.299, 8.278], [7.18, 1.645, 6.534], [9.866, 5.511, 11.228], [1.966, 5.513, 5.861], [2.869, 4.002, 9.792], [10.245, 7.582, 7.493], [1.945, 9.376, 10.445], [0.646, 10.357, 10.705], [6.762, 8.245, 5.465], [7.498, 1.3, 8.112], [7.211, 2.327, 11.762], [8.402, 5.485, 7.627], [5.604, 9.396, 12.169], [0.429, 5.288, 8.199], [6.069, 2.062, 12.89], [3.124, 0.401, 6.886], [3.268, 7.054, 7.623], [9.423, 10.257, 13.118], [1.965, 3.855, 11.086], [9.103, 4.114, 11.699], [9.973, 4.476, 5.908], [5.526, 6.523, 11.161], [4.465, 6.784, 12.389], [5.882, 6.712, 7.452], [0.695, 7.754, 12.59], [6.845, 7.474, 11.122], [7.254, 9.976, 10.175], [1.796, 0.036, 7.755], [5.55, 1.588, 6.335], [4.544, 6.226, 8.21], [1.491, 7.986, 11.16], [3.195, 3.532, 8.302], [9.334, 6.291, 9.882], [8.814, 2.488, 11.591], [5.442, 3.396, 13.572], [9.321, 9.957, 20.131], [1.057, 1.199, 8.65], [6.973, 10.341, 8.661], [4.412, 6.795, 5.325], [4.245, 4.676, 7.828], [9.366, 8.758, 5.473], [4.045, 2.17, 8.411], [5.83, 4.99, 11.621], [7.913, 9.271, 6.054], [8.308, 4.665, 6.23], [7.144, 5.593, 5.426], [2.264, 9.379, 8.801], [6.491, 4.881, 15.549], [2.872, 6.86, 6.046], [5.365, 10.351, 8.303], [4.737, 6.576, 9.76], [7.734, 9.245, 7.702], [3.226, 9.97, 11.232], [6.051, 6.814, 5.84], [1.562, 1.028, 15.629], [7.751, 3.126, 6.204], [6.993, 9.055, 11.481], [9.956, 6.7, 12.343], [9.204, 10.434, 14.733], [10.474, 5.021, 20.244], [1.903, 3.441, 7.29], [0.888, 5.02, 11.04], [0.908, 4.65, 6.767], [1.35, 2.366, 11.099], [4.279, 10.273, 12.432], [0.64, 10.018, 6.784], [0.274, 8.526, 6.293], [4.538, 0.976, 7.453], [0.482, 1.364, 10.146], [1.712, 7.989, 5.655], [8.214, 9.424, 12.455], [4.893, 6.767, 19.498], [2.216, 5.854, 23.853], [10.201, 2.8, 21.637], [10.19, 2.358, 23.647], [2.194, 5.596, 19.182], [2.217, 9.354, 23.856], [4.777, 2.107, 21.562], [2.072, 5.718, 21.208], [2.169, 9.289, 20.625], [9.224, 6.15, 21.464], [8.859, 4.239, 22.057], [3.683, 9.353, 25.254], [6.347, 0.61, 24.152], [7.463, 2.361, 23.854], [4.935, 5.859, 23.67], [6.347, 7.608, 24.152], [7.297, 0.374, 19.145], [4.978, 0.607, 25.626], [9.773, 7.127, 19.277], [7.793, 4.11, 25.671], [7.341, 9.528, 20.802], [6.014, 3.957, 22.038], [1.34, 4.062, 22.105], [7.46, 9.36, 23.857], [5.179, 9.728, 17.14], [3.683, 2.352, 25.254], [8.94, 2.358, 25.235], [10.232, 7.608, 25.601], [7.792, 0.611, 25.669], [10.188, 5.857, 23.647], [3.682, 5.853, 25.252], [4.935, 9.358, 23.671], [0.749, 0.752, 21.99], [9.302, 1.187, 19.074], [2.535, 7.602, 25.67], [5.036, 9.552, 19.786], [2.535, 4.103, 25.67], [4.978, 7.604, 25.627], [1.103, 0.603, 24.135], [0.749, 7.178, 21.905], [7.684, 3.996, 17.039], [1.103, 4.103, 24.132], [8.572, 1.848, 20.958], [2.534, 0.603, 25.675], [5.393, 6.015, 21.41], [8.94, 5.857, 25.234], [1.912, 0.782, 20.31], [3.881, 4.652, 20.991], [10.233, 4.105, 25.603], [4.094, 7.224, 16.907], [10.23, 0.608, 25.602], [4.978, 4.107, 25.628], [8.62, 8.092, 21.67], [4.936, 2.36, 23.671], [7.201, 8.312, 19.112], [0.962, 0.416, 18.378], [4.07, 9.107, 21.602], [3.502, 7.151, 21.73], [2.218, 2.352, 23.856], [5.625, 0.918, 18.269], [1.102, 7.604, 24.132], [8.939, 9.358, 25.234], [2.381, 7.061, 15.594], [7.462, 5.858, 23.855], [6.768, 1.182, 14.083], [0.438, 2.213, 19.885], [7.793, 7.608, 25.669], [6.347, 4.109, 24.153], [10.188, 9.358, 23.647], [3.789, 1.429, 17.378], [6.166, 0.542, 21.919], [3.641, 4.34, 17.054], [5.092, 5.507, 16.55], [1.61, 7.159, 13.78], [4.786, 1.318, 12.254], [0.185, 9.237, 13.079], [8.946, 5.542, 17.394], [3.208, 2.269, 19.986], [6.566, 7.005, 17.177], [0.481, 5.378, 18.352], [8.04, 1.36, 15.53], [1.839, 2.141, 17.312], [2.919, 4.131, 12.388], [3.448, 10.477, 15.809], [4.034, 3.976, 19.027], [9.126, 0.802, 17.059], [0.274, 10.028, 16.403], [1.045, 6.376, 16.821], [3.499, 0.587, 21.823], [8.51, 7.384, 17.949], [9.463, 1.343, 12.632], [6.682, 1.894, 16.818], [2.06, 8.906, 16.126], [7.331, 5.775, 20.597], [8.409, 3.092, 18.659], [4.452, 4.938, 13.063], [3.753, 9.958, 13.899], [5.665, 2.471, 19.732], [9.467, 1.961, 10.182], [7.445, 3.597, 20.495], [8.66, 3.039, 15.433], [9.345, 8.506, 16.839], [5.993, 7.979, 21.88], [5.995, 4.541, 18.053], [5.351, 8.086, 18.286], [0.637, 3.729, 17.613], [3.963, 5.677, 14.808], [0.098, 9.106, 21.452]]}, "structure_after_r2SCAN": {"cell_angstrom": [10.5, 10.5, 31.0], "elements": "O Si Si Si O O O Si O O O O O O O Si O O Si Si O O Si O O Si O O Si O Si O Si O Si O O O Si O O O O O Si Si O O O Si O O O O Si O O Si O O O O O Si O Si O Si Si Si O O O O Hf O O O Hf Hf O Hf O Hf Hf O O Hf O O O O Hf O O O O Hf Hf O O O Hf O O Hf O O O O Hf O Hf Hf O O Hf Hf Hf O O O O O O O O O Hf O O Hf Hf Hf Hf O O O O Hf O O O O Nb O O O O O O Nb Nb In O In In O In O O Nb O O O O O Nb O O O In O O O O Nb O O In", "tags": "000101011001010100111011011100010111100000010000100101010111101011000101121212111112222212121112122222221121222112121211212212111121221211222111111111111111111111111111111111111111", "positions_angstrom": [[7.743, 0.365, 5.659], [9.655, 6.299, 8.278], [7.18, 1.645, 6.534], [9.87, 5.573, 11.23], [1.966, 5.513, 5.861], [2.846, 4.042, 9.772], [10.245, 7.582, 7.493], [1.924, 9.399, 10.445], [0.664, 10.426, 10.733], [6.762, 8.245, 5.465], [7.498, 1.3, 8.112], [7.185, 2.449, 11.594], [8.402, 5.485, 7.627], [5.566, 9.49, 12.253], [0.429, 5.288, 8.199], [6.012, 2.15, 12.68], [3.124, 0.401, 6.886], [3.268, 7.054, 7.623], [9.356, 10.35, 13.105], [2.003, 3.934, 11.111], [9.103, 4.179, 11.678], [9.973, 4.476, 5.908], [5.516, 6.586, 11.159], [4.438, 6.868, 12.36], [5.882, 6.712, 7.452], [0.593, 7.836, 12.611], [6.799, 7.576, 11.108], [7.209, 10.05, 10.194], [1.796, 0.036, 7.755], [5.55, 1.588, 6.335], [4.544, 6.226, 8.21], [1.424, 8.042, 11.197], [3.195, 3.532, 8.302], [9.343, 6.326, 9.872], [8.795, 2.573, 11.521], [5.409, 3.412, 13.502], [8.488, 10.385, 20.025], [1.057, 1.199, 8.65], [6.973, 10.341, 8.661], [4.412, 6.795, 5.325], [4.245, 4.676, 7.828], [9.366, 8.758, 5.473], [4.045, 2.17, 8.411], [5.878, 5.093, 11.69], [7.913, 9.271, 6.054], [8.308, 4.665, 6.23], [7.144, 5.593, 5.426], [2.264, 9.379, 8.801], [6.118, 5.396, 15.176], [2.872, 6.86, 6.046], [5.365, 10.351, 8.303], [4.732, 6.563, 9.759], [7.734, 9.245, 7.702], [3.239, 9.953, 11.184], [6.051, 6.814, 5.84], [1.109, 1.182, 15.55], [7.751, 3.126, 6.204], [6.93, 9.142, 11.508], [9.864, 6.779, 12.326], [9.055, 10.573, 14.698], [9.471, 5.187, 19.945], [1.903, 3.441, 7.29], [0.904, 5.091, 11.103], [0.908, 4.65, 6.767], [1.375, 2.439, 11.113], [4.237, 10.406, 12.372], [0.64, 10.018, 6.784], [0.274, 8.526, 6.293], [4.538, 0.976, 7.453], [0.523, 1.429, 10.153], [1.712, 7.989, 5.655], [8.18, 9.484, 12.443], [4.232, 6.976, 19.212], [1.457, 6.294, 23.671], [9.434, 3.212, 21.426], [9.43, 2.798, 23.465], [1.371, 5.892, 19.172], [1.458, 9.794, 23.674], [4.063, 2.636, 21.318], [1.424, 6.15, 21.143], [1.402, 9.7, 20.629], [8.512, 6.539, 21.312], [8.1, 4.662, 21.951], [2.924, 9.793, 25.072], [5.588, 1.05, 23.97], [6.703, 2.801, 23.672], [4.176, 6.299, 23.488], [5.588, 8.048, 23.97], [6.417, 0.794, 19.003], [4.219, 1.047, 25.444], [9.068, 7.521, 19.322], [7.034, 4.55, 25.488], [6.522, 9.893, 20.697], [5.329, 4.413, 21.854], [0.529, 4.514, 21.905], [6.701, 9.799, 23.675], [4.493, 10.281, 17.218], [2.924, 2.792, 25.072], [8.18, 2.798, 25.052], [9.473, 8.048, 25.419], [7.032, 1.051, 25.487], [9.429, 6.297, 23.465], [2.922, 6.293, 25.07], [4.175, 9.798, 23.488], [-0.012, 1.207, 21.825], [8.396, 1.568, 18.934], [1.776, 8.042, 25.488], [4.326, 9.669, 19.8], [1.776, 4.543, 25.488], [4.219, 8.044, 25.445], [0.344, 1.043, 23.953], [0.028, 7.56, 21.731], [7.206, 4.292, 16.551], [0.344, 4.543, 23.95], [7.758, 2.352, 20.768], [1.775, 1.042, 25.493], [4.702, 6.418, 21.22], [8.18, 6.297, 25.052], [1.2, 1.196, 20.151], [3.165, 4.983, 20.888], [9.474, 4.545, 25.42], [3.735, 7.776, 16.647], [9.471, 1.048, 25.42], [4.219, 4.546, 25.446], [7.872, 8.471, 21.556], [4.176, 2.8, 23.489], [6.54, 8.722, 18.963], [0.703, 0.58, 18.263], [3.285, 9.549, 21.512], [2.843, 7.552, 21.524], [1.458, 2.792, 23.674], [5.134, 1.726, 17.831], [0.343, 8.044, 23.95], [8.179, 9.797, 25.052], [1.926, 7.125, 15.739], [6.702, 6.298, 23.673], [6.714, 1.205, 13.824], [-0.394, 2.453, 19.648], [7.034, 8.047, 25.487], [5.588, 4.549, 23.971], [9.429, 9.798, 23.465], [3.39, 2.156, 16.928], [5.424, 0.982, 21.737], [2.916, 5.355, 16.926], [4.732, 6.017, 16.327], [1.414, 7.208, 13.84], [4.77, 1.406, 11.979], [0.117, 9.337, 13.097], [8.32, 5.844, 17.299], [2.423, 2.734, 19.581], [6.052, 7.364, 17.07], [-0.263, 5.523, 18.17], [7.893, 1.606, 15.264], [1.366, 2.335, 17.226], [3.0, 4.236, 12.371], [2.96, 10.671, 15.678], [3.222, 4.577, 18.798], [8.698, 1.098, 16.954], [-0.114, 10.159, 16.43], [0.337, 6.709, 16.82], [2.804, 1.101, 21.553], [7.916, 7.717, 17.905], [9.376, 1.448, 12.626], [6.353, 2.236, 16.318], [1.611, 9.051, 16.103], [6.627, 6.223, 20.365], [7.58, 3.416, 18.35], [4.5, 5.068, 13.14], [3.637, 10.314, 13.834], [4.939, 3.029, 19.506], [9.506, 2.026, 10.156], [6.751, 4.107, 20.23], [8.42, 3.347, 15.164], [8.786, 8.83, 16.834], [5.292, 8.334, 21.793], [5.359, 4.651, 17.498], [4.729, 8.527, 18.195], [0.14, 3.953, 17.37], [3.642, 5.935, 14.697], [-0.685, 9.502, 21.277]]}, "run_times": ["melt and quench of 2 cells with the learned potential PET-MAD, 64 runs (180 atoms): 2,372 to 5,645 s each on 4 vCPUs (AMD EPYC, Intel Xeon).", "r²SCAN relaxation, 128 runs (180 atoms): 135 to 1,018 s each on 16 vCPUs (AMD EPYC, Intel Xeon).", "HSE06 single point, 4 runs (180 atoms): 771 to 895 s each on 16 vCPUs (AMD EPYC)."]}